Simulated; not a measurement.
{"formula": "Rb2MnNp3S8", "space_group": "R3m", "property": "altermagnetism and spin splitting", "method": {"name": "r²SCAN+rVV10", "program": "dft", "known_error": "Its classing of a given order agreed with a second analysis for all 137 antiferromagnets in our tests, so it is as sure as the calculated order and structure."}, "notes": ["These values belong to the calculated collinear order, which may well not be the real one, and another order would have others.", "The values leave out spin–orbit coupling.", "The remaining notes are on the crystal's structure and ground state.", "A partly filled 5f shell has several states in r²SCAN, and a calculation can end in one that is up to 0.1 eV per atom above the lowest, with another gap and another ranking of the magnetic orders.", "The moments on neptunium are the spins alone, without the orbital moment, which opposes the spin and is usually as large or larger. The real moments on neptunium, and their order, may be quite different, or they may vanish.", "r²SCAN puts the filled 5f levels of neptunium too high and the empty ones too low, so the real gap may be much wider than r²SCAN's.", "r²SCAN+rVV10 can choose the wrong magnetic order, or give one to a crystal that really has none."], "caution": "The crystal's structure or ground state is in some doubt; see the notes after the results.", "values": {"is_altermagnet": false, "largest_spin_moment_within_a_sphere_μB": 4.39}, "structure": {"cell": {"a": 7.903, "c": 24.299}, "sites": [["Rb", "3a", 0, 0, 0], ["Rb", "3a", 0, 0, 0.3498], ["Mn", "3a", 0, 0, 0.5084], ["Np", "9b", 0.165, 0.835, 0.8323], ["S", "3a", 0, 0, 0.2231], ["S", "3a", 0, 0, 0.771], ["S", "9b", 0.1671, 0.8329, 0.5593], ["S", "9b", 0.1676, 0.8324, 0.1087]], "relaxed_in": "r²SCAN+rVV10", "starting_structure": "a calculated one from the Alexandria database"}, "ground_state": {"method": "r²SCAN+rVV10", "program": "dft", "energy_above_hull_meV_per_atom": 78, "magnetic_order": "antiferromagnetic"}, "notes_on_the_results": {"notes": ["In the calculated order, spins are opposed in 2/3 of the Np–Np pairs at 3.91 Å and in 2/3 of the Mn–Np pairs at 3.96 Å. The real crystal's pattern can be another.", "It isn't an altermagnet, since a translation takes one spin's atoms to the other's, which makes the two spins' bands the same at every k-point. None of the orders that were searched is one.", "The remaining notes are on the crystal's structure and ground state.", "In its magnetic order, a distortion shifts atoms by up to 0.01 Å, which is averaged out in the structure that is given."]}}